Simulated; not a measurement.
{"formula": "AgHg2AlS4", "space_group": "I-42m", "property": "Seebeck coefficient against doping and temperature", "of": {"carriers": "holes"}, "method": {"name": "Boltzmann equation at a constant relaxation time, on r²SCAN's bands with spin–orbit coupling", "program": "The DFT code and BoltzTraP2 26.3.1", "known_error": "In our tests on 18 doped crystals with gaps under 1 eV in r²SCAN, it missed 76 measured coefficients by 24 μV/K in the median, and nine in ten by under 100."}, "notes": ["BoltzTraP2 interpolated the bands from 277 k-points that symmetry leaves distinct, and misses further points near the edges by about 1 meV.", "Each mass is that of one parabolic band with as many holes and the same conductivity or Seebeck coefficient. Those are of the holes alone, and count the undoped crystal's own among them.", "The values without an axis are for grains of all orientations side by side.", "While one sign of carrier conducts, the coefficient depends on how the relaxation time changes with energy, and not on its length. The second set of values has scattering in proportion to the density of states, which in doped crystals missed measurements by more, nearly always falling short, and sometimes had the wrong sign.", "Doping only moves the Fermi level in the static crystal's bands, which is crude at 10²¹ per cm³. Phonon drag and polarons are left out, and whether the crystal can be so doped or so heated isn't calculated.", "The remaining notes are on the crystal's structure and ground state.", "r²SCAN puts Cu's and Ag's filled d levels too high, so such a compound's gap is typically 0.6 to 1.1 eV too narrow, and can close."], "caution": "Some of these results are doubtful; see the notes after them.", "structure": {"cell": {"a": 5.837, "c": 11.056}, "sites": [["Ag", "2a", 0, 0, 0], ["Hg", "4d", 0, 0.5, 0.25], ["Al", "2b", 0, 0, 0.5], ["S", "8i", 0.2283, 0.2283, 0.3865]], "relaxed_in": "r²SCAN", "starting_structure": "a calculated one, made by putting other elements into a structure from the Materials Project or the Crystallography Open Database and relaxing it with the learned potential PET-OMat"}, "values": {"net_doping_per_cm3": [1e+18, 1e+19, 1e+20, 1e+21], "seebeck_coefficient_microvolt_per_K": {"300 K": [707, 509, 314, 136], "600 K": [774, 582, 384, 189], "900 K": [-107, 572, 413, 215]}, "seebeck_coefficient_with_scattering_by_density_of_states_microvolt_per_K": {"300 K": [616, 419, 234, 107], "600 K": [43, 544, 360, 185], "900 K": [-464, -428, 355, 220]}, "seebeck_coefficient_by_axis_microvolt_per_K": {"a": {"300 K": [709, 511, 316, 138], "600 K": [775, 583, 385, 189], "900 K": [-58, 577, 412, 214]}, "c": {"300 K": [699, 501, 307, 132], "600 K": [769, 581, 383, 190], "900 K": [-227, 553, 416, 219]}}, "conductivity_over_relaxation_time_1e18_per_ohm_m_s": {"300 K": [0.017, 0.17, 1.6, 14], "600 K": [0.014, 0.14, 1.3, 13], "900 K": [0.045, 0.12, 1.2, 11]}, "conductivity_over_relaxation_time_by_axis_1e18_per_ohm_m_s": {"a": {"300 K": [0.02, 0.2, 1.9, 17], "600 K": [0.016, 0.16, 1.6, 15], "900 K": [0.048, 0.15, 1.4, 14]}, "c": {"300 K": [0.011, 0.11, 1.1, 8.9], "600 K": [0.0085, 0.084, 0.84, 7.8], "900 K": [0.039, 0.079, 0.75, 7.2]}}, "undoped_seebeck_coefficient_microvolt_per_K": {"600 K": -548, "900 K": -359}, "undoped_seebeck_coefficient_with_scattering_by_density_of_states_microvolt_per_K": {"600 K": -626, "900 K": -392}, "undoped_seebeck_coefficient_by_axis_microvolt_per_K": {"a": {"600 K": -525, "900 K": -342}, "c": {"600 K": -597, "900 K": -394}}, "undoped_conductivity_over_relaxation_time_1e18_per_ohm_m_s": {"600 K": 0.0031, "900 K": 0.08}, "undoped_conductivity_over_relaxation_time_by_axis_1e18_per_ohm_m_s": {"a": {"600 K": 0.0031, "900 K": 0.081}, "c": {"600 K": 0.0029, "900 K": 0.076}}, "undoped_carriers_of_each_sign_per_cm3": {"600 K": 1.7e+16, "900 K": 5e+17}, "fermi_level_below_the_valence_band_top_eV": {"300 K": [-0.14, -0.08, -0.02, 0.06], "600 K": [-0.35, -0.23, -0.11, 0.03], "900 K": [-0.55, -0.39, -0.21, -0.02]}, "conductivity_mass_in_electron_masses": {"300 K": [1.7, 1.7, 1.7, 2.0], "600 K": [2.1, 2.1, 2.1, 2.2], "900 K": [2.3, 2.3, 2.4, 2.5]}, "seebeck_mass_in_electron_masses": {"300 K": [5.2, 5.2, 5.3, 5.3], "600 K": [4.6, 4.6, 4.6, 4.4], "900 K": [3.9, 3.9, 3.9, 3.6]}, "highest_power_factor_over_relaxation_time_1e10_W_per_m_K2_s": {"300 K": 27, "600 K": 45, "900 K": 53}, "doping_at_that_power_factor_per_cm3": {"300 K": 7e+20, "600 K": 1e+21, "900 K": 1e+21}, "seebeck_coefficient_at_that_power_factor_microvolt_per_K": {"300 K": 158, "600 K": 189, "900 K": 215}, "gap_of_these_bands_eV": 0.84}, "ground_state": {"method": "r²SCAN", "program": "dft", "energy_above_hull_meV_per_atom": 22, "magnetic_order": "none"}, "notes_on_the_results": {"notes": ["The undoped crystal's own electrons and holes change the coefficient by 10 μV/K or more up to 10¹⁹ per cm³ at 900 K, and the second set's often at heavier doping and lower temperature too. Those values, of which some even have their sign reversed, hang on the gap, and on giving electrons and holes the same relaxation time. r²SCAN usually makes a gap too narrow. HSE06 gives these bands a gap of 1.55 eV.", "The bands have a gap of 0.84 eV, against a gap of 0.87 eV without spin–orbit coupling.", "Within 0.3 eV of their top, the valence bands have maxima at a point near k = (0.53, 0, 0) (4 valleys, with one spin), at a point near k = (0.25, 0, 0.31) (4 valleys, with one spin, 0.02 eV lower), at a point near k = (0.53, 0, 0) (4 valleys, with one spin, 0.05 eV lower), at Γ (one valley, 0.17 eV lower) and further off at other points. Here k is in the reciprocal axes of the conventional cell. Valleys with a barrier of under 15 meV between them count as one. Where the coupling parts the spins, a valley that is named for a point may lie beside it.", "The undoped values hang on the gap, and the coefficient above all on the assumption that electrons and holes have the same relaxation time. At 600 K they hold only for a perfect crystal, since a real one's defects can outnumber so few carriers. At 600 K the coefficient can be tens of μV/K off, since the sums count no state over 18 kT from the Fermi level. At 300 K the gap is too wide for the sums to give them.", "The highest power factor is sought among the dopings of 10¹⁷ to 10²¹ per cm³ that give the coefficient the carriers' own sign, and leave the Fermi level within 0.5 eV of the gap. At 600 and 900 K it is still rising at one of those limits."]}, "run_times": {"this_property": ["r²SCAN+SOC single point with band energies, 4 runs (8 atoms, 5×5×5 k-mesh): from 12 s (bands at 27 k-points) to 37 s (bands at 137 k-points) on 16 vCPUs (AMD EPYC), summing to 92 s.", "BoltzTraP2, band interpolation and Boltzmann transport (8 atoms, 12 bands, 277 irreducible k-points): 9 s on 4 vCPUs (AMD EPYC).", "BoltzTraP2, band interpolation and search for valleys (8 atoms, 12 bands, 277 irreducible k-points): 9 s on 4 vCPUs (AMD EPYC).", "Together these used 26 vCPU-minutes."]}}